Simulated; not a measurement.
{"formula": "CaCuAs", "space_group": "P6_3/mmc", "property": "effective masses", "method": {"name": "r²SCAN without spin–orbit coupling or phonons, as the bare bands' conductivity masses, averaged over each edge's carriers at 300 K", "program": "The DFT code and BoltzTraP2 26.3.1"}, "notes": ["A carrier's mass is the harmonic mean over directions.", "The distance to the next band is the least at one k-point, among the states within 0.1 eV of the edge.", "Spin–orbit coupling splits a degenerate valence top, and can make the holes' density-of-states mass lighter.", "Coordinates of k are in the reciprocal axes of the conventional cell."], "caution": "Some of these results are doubtful; see the notes after them.", "structure": {"cell": {"a": 4.158, "c": 7.945}, "sites": [["Ca", "2a", 0, 0, 0], ["Cu", "2c", "1/3", "2/3", 0.25], ["As", "2d", "1/3", "2/3", 0.75]], "relaxed_in": "r²SCAN", "starting_structure": "a calculated one from the Materials Project"}, "values": {"electron_mass_mₑ": 0.77, "electron_masses_by_direction_mₑ": {"in the ab plane": 0.87, "along c": 0.63}, "electron_density_of_states_mass_mₑ": 2.7, "effective_density_of_conduction_states_at_300_K_per_cm3": 1.1e+20, "conduction_bottom_at": "near k = (0.5, 0, 0.33)", "distance_to_the_next_conduction_band_eV": 0.01, "hole_mass_mₑ": 0.19, "hole_masses_by_direction_mₑ": {"in the ab plane": 0.14, "along c": 0.78}, "hole_density_of_states_mass_mₑ": 0.37, "effective_density_of_valence_states_at_300_K_per_cm3": 5.6e+18, "valence_top_at": "Γ", "distance_to_the_next_valence_band_eV": 0.0}, "ground_state": {"method": "r²SCAN", "program": "dft", "energy_above_hull_meV_per_atom": 0, "magnetic_order": "none"}, "notes_on_the_results": {"notes": ["Two bands meet at the valence top.", "The gap of these bands, 0.12 eV, is well under HSE06's with spin–orbit coupling, 0.47, so a light band's mass is probably too light.", "The remaining notes are on the crystal's structure and ground state.", "In r²SCAN, a gap as narrow as this crystal's is often half the real one, or less."], "on_the_method": {"known_error": "These bands' gap is far from HSE06's, which our tests don't cover, and a light band's mass can then be off by a factor of two or more."}}, "run_times": {"this_property": ["r²SCAN single point with band energies, 7 runs (6 atoms, 256 k-points): from 3 s (bands at 1 k-point) to 12 s (bands at 320 k-points) on 4 vCPUs, summing to 65 s.", "BoltzTraP2, band interpolation and Boltzmann transport (6 atoms, 4 bands, 700 irreducible k-points): 53 s on 4 vCPUs (Intel Xeon).", "Together these used 7.9 vCPU-minutes."]}}